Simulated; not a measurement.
{"material": "amorphous Al₀.₉Zn₀.₁O₁.₂₄N₀.₁₄ on 4H-SiC", "family": "amorphous insulators on GaN and silicon carbide", "design": {"channel": "4H-SiC", "host": "Al", "guest": "Zn", "share": 0.1, "nitrogen": 0.1}, "what": "one periodic stack of amorphous Al₀.₉Zn₀.₁O₁.₂₄N₀.₁₄ and 4H-SiC(0001), with two interfaces", "formula": "Al44Zn5C120H24N8O71Si120", "method": "Quenched from the melt with the learned potential PET-MAD, and partly relaxed in r²SCAN with the channel's inner planes held. The barriers use this stack's line-up, HSE06 edges for the channel, and dielectric-dependent PBE0 edges for the vibrating glass. The channel is two mirrored halves, whose backs are capped with hydrogen and face each other across a gap.", "check_against_measurements": {"summary": "Barriers for holes were compared with 18 photoemission values from three groups, mostly of simple oxides on GaN. A change of insulator within one group's values was 0.63 eV off, against 1.03 eV for predicting no change, but among the metal oxides alone it was hardly better than predicting no change. Barriers for electrons failed the same check (1.6 eV off, no better than no change), and oxynitrides, the interface's own dipole and the other properties are unchecked.", "properties": {"barrier for holes": {"bar": "missed, with an error in a change of 0.63 eV, where 0.5 was allowed and predicting no change gives 1.03", "least_change_taken_as_resolved": "0.65 eV"}}, "failed": {"barrier for electrons": "an error in a change of 1.63 eV, against a bar of 0.50 and 1.60 for predicting no change"}}, "known_limit": "Against 12 measured cases on GaN and SiC, ten of this method's conduction edges were within about 0.8 eV, as often high as low. MgO's was about 3 eV too low, and that of an oxide of Al and Ti 1.5 eV too high. So a change in the barrier for electrons between insulators was no better than predicting none.", "caveats": ["By our own rule, a cell is partly crystallised if its cations' strongest Bragg peak is over half a perfect crystal's. Glassy ones have 0.15 to 0.4 of it, and some lie between.", "The hybrid's gaps of these glasses can miss those of real films by about 2 eV either way. Silica's is 9.9 eV against a measured 8.9 (Afanas'ev and Stesmans, 2000), and MgO's barriers on GaN are 2.3 eV for holes and 0.1 for electrons, against a measured 1.2 and 2.8 (Supardan and colleagues, 2019)."], "against_photoemission": "This very pair wasn't compared. In the check's Al₂O₃ on 4H-SiC, the insulator's conduction edge over the channel's valence edge is 0.82 eV below one group's measured value, and the barrier for holes is 0.71 eV above one group's measured value. Nitrogen moves the valence edge, and this design may miss by another amount.", "quench_ps": 13.8, "partly_crystallised": false, "strongest_bragg_peak_of_the_cations": 0.206, "barriers_ev": {"electrons": 0.565, "holes": 2.317}, "r2scan_gap_at_one_k_point_ev": 2.985, "largest_force_left_ev_angstrom": 0.032, "structure_from_learned_potential": {"lattice_angstrom": [[9.228, 5.328, 0.0], [-9.228, 5.328, 0.0], [0.0, 0.0, 45.048]], "sites_fractional": [["Si", 0.9965, 0.5009, 0.6076], ["Si", 0.1675, 0.8331, 0.6089], ["Si", 0.9942, 0.0012, 0.6095], ["Si", 0.1655, 0.339, 0.6091], ["Si", 0.3358, 0.6705, 0.6106], ["Si", 0.3306, 0.1664, 0.608], ["Si", 0.5004, 0.5014, 0.6094], ["Si", 0.6662, 0.8351, 0.6086], ["Si", 0.499, 0.0036, 0.607], ["Si", 0.6627, 0.3366, 0.6069], ["Si", 0.8348, 0.6698, 0.6068], ["Si", 0.83, 0.1726, 0.6084], ["C", 0.1662, 0.6664, 0.5951], ["C", 0.3305, 0.9991, 0.594], ["C", 0.1622, 0.1682, 0.5957], ["C", 0.3345, 0.5034, 0.5956], ["C", 0.5007, 0.8355, 0.5947], ["C", 0.4967, 0.3349, 0.5941], ["C", 0.667, 0.669, 0.5945], ["C", 0.8305, 0.0038, 0.5951], ["C", 0.6648, 0.1703, 0.5938], ["C", 0.8322, 0.5026, 0.5936], ["C", 0.002, 0.8379, 0.5951], ["C", 0.9978, 0.3356, 0.5943], ["Si", 0.1669, 0.6665, 0.5528], ["Si", 0.3324, 0.9994, 0.5523], ["Si", 0.1655, 0.1668, 0.553], ["Si", 0.3336, 0.5007, 0.5531], ["Si", 0.5, 0.8332, 0.5527], ["Si", 0.4992, 0.3337, 0.5524], ["Si", 0.6663, 0.6669, 0.5525], ["Si", 0.8327, 0.0008, 0.5527], ["Si", 0.6664, 0.1671, 0.5521], ["Si", 0.8333, 0.5005, 0.5519], ["Si", 0.0009, 0.8347, 0.5526], ["Si", 0.9997, 0.3337, 0.5524], ["C", 0.1667, 0.5, 0.5386], ["C", 0.3333, 0.8333, 0.5386], ["C", 0.1667, 1.0, 0.5386], ["C", 0.3333, 0.3333, 0.5386], ["C", 0.5, 0.6667, 0.5386], ["C", 0.5, 0.1667, 0.5386], ["C", 0.6667, 0.5, 0.5386], ["C", 0.8333, 0.8333, 0.5386], ["C", 0.6667, 1.0, 0.5386], ["C", 0.8333, 0.3333, 0.5386], ["C", 0.0, 0.6667, 0.5386], ["C", 0.0, 0.1667, 0.5386], ["Si", 0.1667, 0.5, 0.4965], ["Si", 0.3333, 0.8333, 0.4965], ["Si", 0.1667, 1.0, 0.4965], ["Si", 0.3333, 0.3333, 0.4965], ["Si", 0.5, 0.6667, 0.4965], ["Si", 0.5, 0.1667, 0.4965], ["Si", 0.6667, 0.5, 0.4965], ["Si", 0.8333, 0.8333, 0.4965], ["Si", 0.6667, 1.0, 0.4965], ["Si", 0.8333, 0.3333, 0.4965], ["Si", 0.0, 0.6667, 0.4965], ["Si", 0.0, 0.1667, 0.4965], ["C", 0.1667, 0.6667, 0.4825], ["C", 0.3333, 0.0, 0.4825], ["C", 0.1667, 0.1667, 0.4825], ["C", 0.3333, 0.5, 0.4825], ["C", 0.5, 0.8333, 0.4825], ["C", 0.5, 0.3333, 0.4825], ["C", 0.6667, 0.6667, 0.4825], ["C", 0.8333, 0.0, 0.4825], ["C", 0.6667, 0.1667, 0.4825], ["C", 0.8333, 0.5, 0.4825], ["C", 0.0, 0.8333, 0.4825], ["C", 0.0, 0.3333, 0.4825], ["Si", 0.1667, 0.6667, 0.4406], ["Si", 0.3333, 0.0, 0.4406], ["Si", 0.1667, 0.1667, 0.4406], ["Si", 0.3333, 0.5, 0.4406], ["Si", 0.5, 0.8333, 0.4406], ["Si", 0.5, 0.3333, 0.4406], ["Si", 0.6667, 0.6667, 0.4406], ["Si", 0.8333, 0.0, 0.4406], ["Si", 0.6667, 0.1667, 0.4406], ["Si", 0.8333, 0.5, 0.4406], ["Si", 0.0, 0.8333, 0.4406], ["Si", 0.0, 0.3333, 0.4406], ["C", 1.0, 0.5, 0.4268], ["C", 0.1667, 0.8333, 0.4268], ["C", 0.0, 0.0, 0.4268], ["C", 0.1667, 0.3333, 0.4268], ["C", 0.3333, 0.6667, 0.4268], ["C", 0.3333, 0.1667, 0.4268], ["C", 0.5, 0.5, 0.4268], ["C", 0.6667, 0.8333, 0.4268], ["C", 0.5, 1.0, 0.4268], ["C", 0.6667, 0.3333, 0.4268], ["C", 0.8333, 0.6667, 0.4268], ["C", 0.8333, 0.1667, 0.4268], ["Si", 1.0, 0.5, 0.3848], ["Si", 0.1667, 0.8333, 0.3848], ["Si", 0.0, 0.0, 0.3848], ["Si", 0.1667, 0.3333, 0.3848], ["Si", 0.3333, 0.6667, 0.3848], ["Si", 0.3333, 0.1667, 0.3848], ["Si", 0.5, 0.5, 0.3848], ["Si", 0.6667, 0.8333, 0.3848], ["Si", 0.5, 1.0, 0.3848], ["Si", 0.6667, 0.3333, 0.3848], ["Si", 0.8333, 0.6667, 0.3848], ["Si", 0.8333, 0.1667, 0.3848], ["C", 0.1667, 0.6667, 0.3708], ["C", 0.3333, 0.0, 0.3708], ["C", 0.1667, 0.1667, 0.3708], ["C", 0.3333, 0.5, 0.3708], ["C", 0.5, 0.8333, 0.3708], ["C", 0.5, 0.3333, 0.3708], ["C", 0.6667, 0.6667, 0.3708], ["C", 0.8333, 0.0, 0.3708], ["C", 0.6667, 0.1667, 0.3708], ["C", 0.8333, 0.5, 0.3708], ["C", 0.0, 0.8333, 0.3708], ["C", 0.0, 0.3333, 0.3708], ["H", 0.1667, 0.6667, 0.347], ["H", 0.3333, 0.0, 0.347], ["H", 0.1667, 0.1667, 0.347], ["H", 0.3333, 0.5, 0.347], ["H", 0.5, 0.8333, 0.347], ["H", 0.5, 0.3333, 0.347], ["H", 0.6667, 0.6667, 0.347], ["H", 0.8333, 0.0, 0.347], ["H", 0.6667, 0.1667, 0.347], ["H", 0.8333, 0.5, 0.347], ["H", 0.0, 0.8333, 0.347], ["H", 0.0, 0.3333, 0.347], ["Si", 0.0018, 0.5002, 0.0003], ["Si", 0.1725, 0.8406, 0.001], ["Si", 0.0055, 0.0085, 0.9986], ["Si", 0.1705, 0.3373, 0.0005], ["Si", 0.3359, 0.6741, 0.0001], ["Si", 0.3406, 0.1722, 0.9989], ["Si", 0.5067, 0.5077, 0.0007], ["Si", 0.6789, 0.8393, 0.997], ["Si", 0.5006, 0.003, 0.9987], ["Si", 0.6737, 0.3336, 0.0002], ["Si", 0.8453, 0.6695, 0.0007], ["Si", 0.8359, 0.1649, 0.0027], ["C", 0.1681, 0.6687, 0.0139], ["C", 0.3388, 0.0056, 0.0145], ["C", 0.1734, 0.1715, 0.0133], ["C", 0.3382, 0.507, 0.014], ["C", 0.507, 0.8379, 0.0116], ["C", 0.5075, 0.3393, 0.0131], ["C", 0.6756, 0.6722, 0.0129], ["C", 0.8372, 0.0006, 0.0145], ["C", 0.6678, 0.166, 0.0143], ["C", 0.8371, 0.4999, 0.0146], ["C", 0.0056, 0.8405, 0.0137], ["C", 0.0026, 0.3349, 0.0145], ["Si", 0.1668, 0.6667, 0.056], ["Si", 0.3344, 0.0012, 0.0559], ["Si", 0.1678, 0.167, 0.0554], ["Si", 0.334, 0.5013, 0.056], ["Si", 0.5017, 0.8344, 0.055], ["Si", 0.5013, 0.3343, 0.0556], ["Si", 0.6684, 0.6681, 0.0554], ["Si", 0.8336, 0.9992, 0.056], ["Si", 0.666, 0.1661, 0.0561], ["Si", 0.8336, 0.4996, 0.0562], ["Si", 0.0009, 0.8352, 0.0557], ["Si", 0.0006, 0.3338, 0.0562], ["C", 0.1667, 0.5, 0.0697], ["C", 0.3333, 0.8333, 0.0697], ["C", 0.1667, 1.0, 0.0697], ["C", 0.3333, 0.3333, 0.0697], ["C", 0.5, 0.6667, 0.0697], ["C", 0.5, 0.1667, 0.0697], ["C", 0.6667, 0.5, 0.0697], ["C", 0.8333, 0.8333, 0.0697], ["C", 0.6667, 1.0, 0.0697], ["C", 0.8333, 0.3333, 0.0697], ["C", 0.0, 0.6667, 0.0697], ["C", 0.0, 0.1667, 0.0697], ["Si", 0.1667, 0.5, 0.1118], ["Si", 0.3333, 0.8333, 0.1118], ["Si", 0.1667, 1.0, 0.1118], ["Si", 0.3333, 0.3333, 0.1118], ["Si", 0.5, 0.6667, 0.1118], ["Si", 0.5, 0.1667, 0.1118], ["Si", 0.6667, 0.5, 0.1118], ["Si", 0.8333, 0.8333, 0.1118], ["Si", 0.6667, 1.0, 0.1118], ["Si", 0.8333, 0.3333, 0.1118], ["Si", 0.0, 0.6667, 0.1118], ["Si", 0.0, 0.1667, 0.1118], ["C", 0.1667, 0.6667, 0.1258], ["C", 0.3333, 0.0, 0.1258], ["C", 0.1667, 0.1667, 0.1258], ["C", 0.3333, 0.5, 0.1258], ["C", 0.5, 0.8333, 0.1258], ["C", 0.5, 0.3333, 0.1258], ["C", 0.6667, 0.6667, 0.1258], ["C", 0.8333, 0.0, 0.1258], ["C", 0.6667, 0.1667, 0.1258], ["C", 0.8333, 0.5, 0.1258], ["C", 0.0, 0.8333, 0.1258], ["C", 0.0, 0.3333, 0.1258], ["Si", 0.1667, 0.6667, 0.1677], ["Si", 0.3333, 0.0, 0.1677], ["Si", 0.1667, 0.1667, 0.1677], ["Si", 0.3333, 0.5, 0.1677], ["Si", 0.5, 0.8333, 0.1677], ["Si", 0.5, 0.3333, 0.1677], ["Si", 0.6667, 0.6667, 0.1677], ["Si", 0.8333, 0.0, 0.1677], ["Si", 0.6667, 0.1667, 0.1677], ["Si", 0.8333, 0.5, 0.1677], ["Si", 0.0, 0.8333, 0.1677], ["Si", 0.0, 0.3333, 0.1677], ["C", 1.0, 0.5, 0.1815], ["C", 0.1667, 0.8333, 0.1815], ["C", 0.0, 0.0, 0.1815], ["C", 0.1667, 0.3333, 0.1815], ["C", 0.3333, 0.6667, 0.1815], ["C", 0.3333, 0.1667, 0.1815], ["C", 0.5, 0.5, 0.1815], ["C", 0.6667, 0.8333, 0.1815], ["C", 0.5, 1.0, 0.1815], ["C", 0.6667, 0.3333, 0.1815], ["C", 0.8333, 0.6667, 0.1815], ["C", 0.8333, 0.1667, 0.1815], ["Si", 1.0, 0.5, 0.2236], ["Si", 0.1667, 0.8333, 0.2236], ["Si", 0.0, 0.0, 0.2236], ["Si", 0.1667, 0.3333, 0.2236], ["Si", 0.3333, 0.6667, 0.2236], ["Si", 0.3333, 0.1667, 0.2236], ["Si", 0.5, 0.5, 0.2236], ["Si", 0.6667, 0.8333, 0.2236], ["Si", 0.5, 1.0, 0.2236], ["Si", 0.6667, 0.3333, 0.2236], ["Si", 0.8333, 0.6667, 0.2236], ["Si", 0.8333, 0.1667, 0.2236], ["C", 0.1667, 0.6667, 0.2376], ["C", 0.3333, 0.0, 0.2376], ["C", 0.1667, 0.1667, 0.2376], ["C", 0.3333, 0.5, 0.2376], ["C", 0.5, 0.8333, 0.2376], ["C", 0.5, 0.3333, 0.2376], ["C", 0.6667, 0.6667, 0.2376], ["C", 0.8333, 0.0, 0.2376], ["C", 0.6667, 0.1667, 0.2376], ["C", 0.8333, 0.5, 0.2376], ["C", 0.0, 0.8333, 0.2376], ["C", 0.0, 0.3333, 0.2376], ["H", 0.1667, 0.6667, 0.2613], ["H", 0.3333, 0.0, 0.2613], ["H", 0.1667, 0.1667, 0.2613], ["H", 0.3333, 0.5, 0.2613], ["H", 0.5, 0.8333, 0.2613], ["H", 0.5, 0.3333, 0.2613], ["H", 0.6667, 0.6667, 0.2613], ["H", 0.8333, 0.0, 0.2613], ["H", 0.6667, 0.1667, 0.2613], ["H", 0.8333, 0.5, 0.2613], ["H", 0.0, 0.8333, 0.2613], ["H", 0.0, 0.3333, 0.2613], ["Al", 0.2187, 0.6242, 0.7273], ["O", 0.83, 0.3936, 0.7392], ["Al", 0.1907, 0.847, 0.8871], ["O", 0.0911, 0.1184, 0.786], ["Al", 0.6311, 0.4909, 0.6735], ["O", 0.0907, 0.3822, 0.8686], ["O", 0.587, 0.5964, 0.8167], ["O", 0.2911, 0.3207, 0.8603], ["O", 0.3666, 0.9152, 0.9069], ["O", 0.2585, 0.8113, 0.8529], ["O", 0.3402, 0.5027, 0.9138], ["O", 0.9642, 0.988, 0.6464], ["Al", 0.3164, 0.9646, 0.7312], ["O", 0.3295, 0.6757, 0.9618], ["O", 0.5053, 0.8588, 0.6892], ["Al", 0.9062, 0.3132, 0.8827], ["Al", 0.7122, 0.7099, 0.7318], ["Al", 0.0822, 0.2756, 0.7722], ["O", 0.1588, 0.9761, 0.7426], ["Al", 0.2914, 0.812, 0.9409], ["O", 0.4951, 0.0059, 0.6433], ["O", 0.5846, 0.8946, 0.7684], ["O", 0.9754, 0.8254, 0.6889], ["O", 0.6743, 0.8304, 0.6459], ["O", 0.0252, 0.8421, 0.8764], ["Al", 0.0814, 0.0305, 0.8782], ["O", 0.8218, 0.1902, 0.6452], ["Al", 0.8928, 0.0607, 0.9384], ["O", 0.1409, 0.3772, 0.8071], ["O", 0.0014, 0.0288, 0.9632], ["O", 0.7175, 0.7876, 0.8663], ["N", 0.7801, 0.9333, 0.8105], ["Al", 0.7083, 0.4282, 0.8929], ["Al", 0.9796, 0.981, 0.8111], ["O", 0.1835, 0.8412, 0.9656], ["O", 0.3384, 0.9951, 0.6921], ["Al", 0.5086, 0.7029, 0.6734], ["N", 0.6558, 0.6695, 0.6918], ["O", 0.6811, 0.3084, 0.963], ["O", 0.9287, 0.4497, 0.8043], ["Al", 0.8221, 0.8089, 0.667], ["O", 0.5161, 0.5097, 0.6456], ["O", 0.869, 0.678, 0.7387], ["O", 0.81, 0.5034, 0.6857], ["Al", 0.941, 0.6089, 0.9335], ["O", 0.5581, 0.9353, 0.8639], ["N", 0.7871, 0.6204, 0.9105], ["Al", 0.0098, 0.692, 0.6694], ["O", 0.1695, 0.8154, 0.6461], ["O", 0.0294, 0.0913, 0.846], ["O", 0.2225, 0.2089, 0.6932], ["Al", 0.8512, 0.7888, 0.8911], ["O", 0.7969, 0.3812, 0.8631], ["Al", 0.399, 0.8378, 0.7812], ["O", 0.7051, 0.8464, 0.9603], ["O", 0.8897, 0.2078, 0.9159], ["Al", 0.5724, 0.6045, 0.8553], ["O", 0.1542, 0.3479, 0.6451], ["Al", 0.7431, 0.045, 0.7823], ["Al", 0.1294, 0.2823, 0.8399], ["Al", 0.3598, 0.8647, 0.6666], ["O", 0.8064, 0.156, 0.8554], ["O", 0.9796, 0.4972, 0.6451], ["O", 0.742, 0.2168, 0.6965], ["O", 0.9814, 0.486, 0.9635], ["Al", 0.6105, 0.7586, 0.7937], ["Zn", 0.5959, 0.2538, 0.7225], ["Al", 0.5015, 0.0566, 0.8834], ["O", 0.5005, 0.5274, 0.9642], ["O", 0.41, 0.6207, 0.8613], ["O", 0.568, 0.4475, 0.8706], ["O", 0.6698, 0.3488, 0.6432], ["Al", 0.9834, 0.869, 0.7279], ["O", 0.1804, 0.3595, 0.9649], ["Al", 0.3326, 0.5084, 0.9503], ["Zn", 0.171, 0.5246, 0.6681], ["Al", 0.7345, 0.9618, 0.8503], ["O", 0.3064, 0.5415, 0.7054], ["O", 0.0302, 0.2921, 0.7027], ["O", 0.5172, 0.3251, 0.6925], ["Al", 0.8105, 0.3482, 0.6643], ["O", 0.6723, 0.1651, 0.8006], ["Zn", 0.0557, 0.1703, 0.6682], ["Al", 0.2024, 0.8502, 0.8168], ["O", 0.485, 0.0054, 0.9616], ["Al", 0.2584, 0.1592, 0.7634], ["O", 0.8491, 0.6811, 0.6437], ["O", 0.3664, 0.183, 0.9633], ["Al", 0.8051, 0.3424, 0.7784], ["N", 0.0892, 0.6318, 0.7009], ["O", 0.1342, 0.492, 0.7563], ["O", 0.836, 0.1617, 0.9662], ["Al", 0.8544, 0.3138, 0.9445], ["O", 0.3282, 0.1583, 0.6431], ["O", 0.4589, 0.7638, 0.8117], ["Al", 0.2172, 0.35, 0.7122], ["O", 0.8681, 0.429, 0.9142], ["O", 0.9286, 0.9791, 0.9046], ["Al", 0.4965, 0.1754, 0.7885], ["Al", 0.5072, 0.1769, 0.9447], ["O", 0.058, 0.8754, 0.8146], ["O", 0.3728, 0.9799, 0.7993], ["Al", 0.9095, 0.5596, 0.72], ["Al", 0.8818, 0.2617, 0.7248], ["O", 0.6537, 0.3747, 0.7848], ["Zn", 0.6579, 0.0345, 0.6718], ["N", 0.44, 0.1373, 0.749], ["N", 0.3455, 0.6848, 0.6487], ["O", 0.2084, 0.7082, 0.7978], ["Al", 0.4081, 0.777, 0.848], ["O", 0.121, 0.7124, 0.9168], ["O", 0.5967, 0.6257, 0.7636], ["O", 0.8604, 0.6599, 0.9649], ["O", 0.3168, 0.8038, 0.7438], ["O", 0.2628, 0.0745, 0.8811], ["Al", 0.705, 0.2349, 0.8387], ["Al", 0.4241, 0.254, 0.8721], ["Al", 0.3545, 0.1697, 0.6805], ["Zn", 0.6908, 0.6622, 0.9434], ["O", 0.8389, 0.8984, 0.7348], ["O", 0.3942, 0.278, 0.7927], ["N", 0.5501, 0.2282, 0.9054], ["Al", 0.1056, 0.5218, 0.794], ["Al", 0.553, 0.4649, 0.7883], ["O", 0.2296, 0.3004, 0.7484], ["Al", 0.2779, 0.4624, 0.8797], ["O", 0.5159, 0.1668, 0.8497], ["N", 0.8837, 0.2056, 0.7632]]}, "structure_after_r2scan": {"lattice_angstrom": [[9.228, 5.328, 0.0], [-9.228, 5.328, 0.0], [0.0, 0.0, 45.048]], "sites_fractional": [["Si", 0.9944, 0.4973, 0.6077], ["Si", 0.1651, 0.8285, 0.6091], ["Si", 0.9923, 0.9963, 0.6095], ["Si", 0.1633, 0.3343, 0.6093], ["Si", 0.3334, 0.6657, 0.6105], ["Si", 0.3288, 0.1624, 0.6082], ["Si", 0.4984, 0.497, 0.609], ["Si", 0.665, 0.8313, 0.6081], ["Si", 0.497, 0.9996, 0.6071], ["Si", 0.6603, 0.3323, 0.6068], ["Si", 0.8328, 0.6654, 0.6067], ["Si", 0.8285, 0.1689, 0.6082], ["C", 0.1644, 0.6629, 0.5951], ["C", 0.3287, 0.9956, 0.5942], ["C", 0.1608, 0.1644, 0.5958], ["C", 0.3323, 0.4992, 0.5955], ["C", 0.499, 0.832, 0.5947], ["C", 0.4947, 0.3307, 0.594], ["C", 0.6655, 0.6654, 0.5943], ["C", 0.8294, 0.0007, 0.5951], ["C", 0.6629, 0.1665, 0.5938], ["C", 0.8302, 0.4987, 0.5935], ["C", 0.0002, 0.8338, 0.595], ["C", 0.9966, 0.3326, 0.5944], ["Si", 0.1666, 0.6658, 0.5529], ["Si", 0.332, 0.9987, 0.5525], ["Si", 0.1652, 0.1661, 0.5531], ["Si", 0.3332, 0.4999, 0.5531], ["Si", 0.4997, 0.8326, 0.5527], ["Si", 0.4988, 0.3329, 0.5524], ["Si", 0.6661, 0.6663, 0.5524], ["Si", 0.8326, 0.0004, 0.5527], ["Si", 0.666, 0.1665, 0.5522], ["Si", 0.833, 0.4998, 0.552], ["Si", 0.0009, 0.8341, 0.5527], ["Si", 0.9995, 0.3333, 0.5525], ["C", 0.1667, 0.5, 0.5386], ["C", 0.3333, 0.8333, 0.5386], ["C", 0.1667, 1.0, 0.5386], ["C", 0.3333, 0.3333, 0.5386], ["C", 0.5, 0.6667, 0.5386], ["C", 0.5, 0.1667, 0.5386], ["C", 0.6667, 0.5, 0.5386], ["C", 0.8333, 0.8333, 0.5386], ["C", 0.6667, 1.0, 0.5386], ["C", 0.8333, 0.3333, 0.5386], ["C", 0.0, 0.6667, 0.5386], ["C", 0.0, 0.1667, 0.5386], ["Si", 0.1667, 0.5, 0.4965], ["Si", 0.3333, 0.8333, 0.4965], ["Si", 0.1667, 1.0, 0.4965], ["Si", 0.3333, 0.3333, 0.4965], ["Si", 0.5, 0.6667, 0.4965], ["Si", 0.5, 0.1667, 0.4965], ["Si", 0.6667, 0.5, 0.4965], ["Si", 0.8333, 0.8333, 0.4965], ["Si", 0.6667, 1.0, 0.4965], ["Si", 0.8333, 0.3333, 0.4965], ["Si", 0.0, 0.6667, 0.4965], ["Si", 0.0, 0.1667, 0.4965], ["C", 0.1667, 0.6667, 0.4825], ["C", 0.3333, 0.0, 0.4825], ["C", 0.1667, 0.1667, 0.4825], ["C", 0.3333, 0.5, 0.4825], ["C", 0.5, 0.8333, 0.4825], ["C", 0.5, 0.3333, 0.4825], ["C", 0.6667, 0.6667, 0.4825], ["C", 0.8333, 0.0, 0.4825], ["C", 0.6667, 0.1667, 0.4825], ["C", 0.8333, 0.5, 0.4825], ["C", 0.0, 0.8333, 0.4825], ["C", 0.0, 0.3333, 0.4825], ["Si", 0.1667, 0.6667, 0.4406], ["Si", 0.3333, 0.0, 0.4406], ["Si", 0.1667, 0.1667, 0.4406], ["Si", 0.3333, 0.5, 0.4406], ["Si", 0.5, 0.8333, 0.4406], ["Si", 0.5, 0.3333, 0.4406], ["Si", 0.6667, 0.6667, 0.4406], ["Si", 0.8333, 0.0, 0.4406], ["Si", 0.6667, 0.1667, 0.4406], ["Si", 0.8333, 0.5, 0.4406], ["Si", 0.0, 0.8333, 0.4406], ["Si", 0.0, 0.3333, 0.4406], ["C", 1.0, 0.5, 0.4268], ["C", 0.1667, 0.8333, 0.4268], ["C", 0.0, 0.0, 0.4268], ["C", 0.1667, 0.3333, 0.4268], ["C", 0.3333, 0.6667, 0.4268], ["C", 0.3333, 0.1667, 0.4268], ["C", 0.5, 0.5, 0.4268], ["C", 0.6667, 0.8333, 0.4268], ["C", 0.5, 1.0, 0.4268], ["C", 0.6667, 0.3333, 0.4268], ["C", 0.8333, 0.6667, 0.4268], ["C", 0.8333, 0.1667, 0.4268], ["Si", 1.0, 0.5, 0.3848], ["Si", 0.1667, 0.8333, 0.3848], ["Si", 0.0, 0.0, 0.3848], ["Si", 0.1667, 0.3333, 0.3848], ["Si", 0.3333, 0.6667, 0.3848], ["Si", 0.3333, 0.1667, 0.3848], ["Si", 0.5, 0.5, 0.3848], ["Si", 0.6667, 0.8333, 0.3848], ["Si", 0.5, 1.0, 0.3848], ["Si", 0.6667, 0.3333, 0.3848], ["Si", 0.8333, 0.6667, 0.3848], ["Si", 0.8333, 0.1667, 0.3848], ["C", 0.1667, 0.6667, 0.3708], ["C", 0.3333, 0.0, 0.3708], ["C", 0.1667, 0.1667, 0.3708], ["C", 0.3333, 0.5, 0.3708], ["C", 0.5, 0.8333, 0.3708], ["C", 0.5, 0.3333, 0.3708], ["C", 0.6667, 0.6667, 0.3708], ["C", 0.8333, 0.0, 0.3708], ["C", 0.6667, 0.1667, 0.3708], ["C", 0.8333, 0.5, 0.3708], ["C", 0.0, 0.8333, 0.3708], ["C", 0.0, 0.3333, 0.3708], ["H", 0.1667, 0.6667, 0.347], ["H", 0.3333, 0.0, 0.347], ["H", 0.1667, 0.1667, 0.347], ["H", 0.3333, 0.5, 0.347], ["H", 0.5, 0.8333, 0.347], ["H", 0.5, 0.3333, 0.347], ["H", 0.6667, 0.6667, 0.347], ["H", 0.8333, 0.0, 0.347], ["H", 0.6667, 0.1667, 0.347], ["H", 0.8333, 0.5, 0.347], ["H", 0.0, 0.8333, 0.347], ["H", 0.0, 0.3333, 0.347], ["Si", 0.9976, 0.4955, 1.0], ["Si", 0.1711, 0.8377, 0.0005], ["Si", 0.0034, 0.0053, 0.9984], ["Si", 0.1668, 0.333, 0.0007], ["Si", 0.3326, 0.6704, 0.0001], ["Si", 0.3375, 0.169, 0.999], ["Si", 0.5032, 0.5041, 0.0008], ["Si", 0.6767, 0.8378, 0.997], ["Si", 0.5003, 0.0019, 0.9989], ["Si", 0.6707, 0.3305, 0.0003], ["Si", 0.8428, 0.6666, 0.0003], ["Si", 0.8336, 0.1622, 0.0033], ["C", 0.1653, 0.6653, 0.0135], ["C", 0.3366, 0.0028, 0.0144], ["C", 0.1707, 0.1683, 0.0134], ["C", 0.3354, 0.5038, 0.014], ["C", 0.5045, 0.8349, 0.0113], ["C", 0.5049, 0.3368, 0.0131], ["C", 0.6733, 0.6698, 0.0125], ["C", 0.8354, 0.9978, 0.0147], ["C", 0.6667, 0.1647, 0.0148], ["C", 0.8346, 0.4978, 0.0144], ["C", 0.0039, 0.8374, 0.0133], ["C", 0.0005, 0.3325, 0.0147], ["Si", 0.166, 0.6659, 0.0557], ["Si", 0.3339, 0.0008, 0.0558], ["Si", 0.1672, 0.1663, 0.0554], ["Si", 0.3335, 0.5008, 0.0559], ["Si", 0.5013, 0.8339, 0.0549], ["Si", 0.501, 0.3339, 0.0555], ["Si", 0.6682, 0.6678, 0.0553], ["Si", 0.8333, 0.9986, 0.0561], ["Si", 0.6658, 0.166, 0.0562], ["Si", 0.8332, 0.4992, 0.0561], ["Si", 0.0008, 0.8347, 0.0554], ["Si", 0.0002, 0.3335, 0.0563], ["C", 0.1667, 0.5, 0.0697], ["C", 0.3333, 0.8333, 0.0697], ["C", 0.1667, 1.0, 0.0697], ["C", 0.3333, 0.3333, 0.0697], ["C", 0.5, 0.6667, 0.0697], ["C", 0.5, 0.1667, 0.0697], ["C", 0.6667, 0.5, 0.0697], ["C", 0.8333, 0.8333, 0.0697], ["C", 0.6667, 1.0, 0.0697], ["C", 0.8333, 0.3333, 0.0697], ["C", 0.0, 0.6667, 0.0697], ["C", 0.0, 0.1667, 0.0697], ["Si", 0.1667, 0.5, 0.1118], ["Si", 0.3333, 0.8333, 0.1118], ["Si", 0.1667, 1.0, 0.1118], ["Si", 0.3333, 0.3333, 0.1118], ["Si", 0.5, 0.6667, 0.1118], ["Si", 0.5, 0.1667, 0.1118], ["Si", 0.6667, 0.5, 0.1118], ["Si", 0.8333, 0.8333, 0.1118], ["Si", 0.6667, 1.0, 0.1118], ["Si", 0.8333, 0.3333, 0.1118], ["Si", 0.0, 0.6667, 0.1118], ["Si", 0.0, 0.1667, 0.1118], ["C", 0.1667, 0.6667, 0.1258], ["C", 0.3333, 0.0, 0.1258], ["C", 0.1667, 0.1667, 0.1258], ["C", 0.3333, 0.5, 0.1258], ["C", 0.5, 0.8333, 0.1258], ["C", 0.5, 0.3333, 0.1258], ["C", 0.6667, 0.6667, 0.1258], ["C", 0.8333, 0.0, 0.1258], ["C", 0.6667, 0.1667, 0.1258], ["C", 0.8333, 0.5, 0.1258], ["C", 0.0, 0.8333, 0.1258], ["C", 0.0, 0.3333, 0.1258], ["Si", 0.1667, 0.6667, 0.1677], ["Si", 0.3333, 0.0, 0.1677], ["Si", 0.1667, 0.1667, 0.1677], ["Si", 0.3333, 0.5, 0.1677], ["Si", 0.5, 0.8333, 0.1677], ["Si", 0.5, 0.3333, 0.1677], ["Si", 0.6667, 0.6667, 0.1677], ["Si", 0.8333, 0.0, 0.1677], ["Si", 0.6667, 0.1667, 0.1677], ["Si", 0.8333, 0.5, 0.1677], ["Si", 0.0, 0.8333, 0.1677], ["Si", 0.0, 0.3333, 0.1677], ["C", 1.0, 0.5, 0.1815], ["C", 0.1667, 0.8333, 0.1815], ["C", 0.0, 0.0, 0.1815], ["C", 0.1667, 0.3333, 0.1815], ["C", 0.3333, 0.6667, 0.1815], ["C", 0.3333, 0.1667, 0.1815], ["C", 0.5, 0.5, 0.1815], ["C", 0.6667, 0.8333, 0.1815], ["C", 0.5, 1.0, 0.1815], ["C", 0.6667, 0.3333, 0.1815], ["C", 0.8333, 0.6667, 0.1815], ["C", 0.8333, 0.1667, 0.1815], ["Si", 1.0, 0.5, 0.2236], ["Si", 0.1667, 0.8333, 0.2236], ["Si", 0.0, 0.0, 0.2236], ["Si", 0.1667, 0.3333, 0.2236], ["Si", 0.3333, 0.6667, 0.2236], ["Si", 0.3333, 0.1667, 0.2236], ["Si", 0.5, 0.5, 0.2236], ["Si", 0.6667, 0.8333, 0.2236], ["Si", 0.5, 1.0, 0.2236], ["Si", 0.6667, 0.3333, 0.2236], ["Si", 0.8333, 0.6667, 0.2236], ["Si", 0.8333, 0.1667, 0.2236], ["C", 0.1667, 0.6667, 0.2376], ["C", 0.3333, 0.0, 0.2376], ["C", 0.1667, 0.1667, 0.2376], ["C", 0.3333, 0.5, 0.2376], ["C", 0.5, 0.8333, 0.2376], ["C", 0.5, 0.3333, 0.2376], ["C", 0.6667, 0.6667, 0.2376], ["C", 0.8333, 0.0, 0.2376], ["C", 0.6667, 0.1667, 0.2376], ["C", 0.8333, 0.5, 0.2376], ["C", 0.0, 0.8333, 0.2376], ["C", 0.0, 0.3333, 0.2376], ["H", 0.1667, 0.6667, 0.2613], ["H", 0.3333, 0.0, 0.2613], ["H", 0.1667, 0.1667, 0.2613], ["H", 0.3333, 0.5, 0.2613], ["H", 0.5, 0.8333, 0.2613], ["H", 0.5, 0.3333, 0.2613], ["H", 0.6667, 0.6667, 0.2613], ["H", 0.8333, 0.0, 0.2613], ["H", 0.6667, 0.1667, 0.2613], ["H", 0.8333, 0.5, 0.2613], ["H", 0.0, 0.8333, 0.2613], ["H", 0.0, 0.3333, 0.2613], ["Al", 0.2005, 0.6001, 0.7283], ["O", 0.8162, 0.3748, 0.7397], ["Al", 0.1734, 0.8276, 0.8868], ["O", 0.0718, 0.0919, 0.7864], ["Al", 0.6214, 0.4763, 0.6732], ["O", 0.0679, 0.3498, 0.8696], ["O", 0.5646, 0.5664, 0.8165], ["O", 0.2665, 0.2864, 0.8626], ["O", 0.3494, 0.8868, 0.9071], ["O", 0.2397, 0.7857, 0.853], ["O", 0.3242, 0.4919, 0.9138], ["O", 0.9608, 0.9782, 0.6463], ["Al", 0.3042, 0.9434, 0.7311], ["O", 0.3207, 0.6654, 0.9615], ["O", 0.5046, 0.8508, 0.6889], ["Al", 0.8819, 0.2812, 0.8829], ["Al", 0.699, 0.6915, 0.7318], ["Al", 0.0629, 0.249, 0.7728], ["O", 0.1465, 0.9552, 0.743], ["Al", 0.2651, 0.7813, 0.9397], ["O", 0.4916, 0.998, 0.6433], ["O", 0.5666, 0.8656, 0.7682], ["O", 0.9684, 0.8121, 0.6894], ["O", 0.673, 0.8235, 0.6456], ["O", 0.003, 0.8142, 0.876], ["Al", 0.0581, 0.0019, 0.8794], ["O", 0.8194, 0.1851, 0.6451], ["Al", 0.8642, 0.0266, 0.94], ["O", 0.1202, 0.3477, 0.8081], ["O", 0.9963, 0.0216, 0.963], ["O", 0.694, 0.7551, 0.8658], ["N", 0.7615, 0.9046, 0.8103], ["Al", 0.6885, 0.4002, 0.8928], ["Al", 0.9605, 0.9523, 0.8112], ["O", 0.1836, 0.8371, 0.9651], ["O", 0.329, 0.9792, 0.692], ["Al", 0.5128, 0.6999, 0.6717], ["N", 0.6493, 0.6576, 0.6914], ["O", 0.6755, 0.3052, 0.963], ["O", 0.9108, 0.4226, 0.8051], ["Al", 0.819, 0.7981, 0.6669], ["O", 0.5127, 0.5033, 0.6451], ["O", 0.8559, 0.6597, 0.7388], ["O", 0.7995, 0.49, 0.6859], ["Al", 0.9204, 0.5845, 0.9334], ["O", 0.5377, 0.9029, 0.8648], ["N", 0.7656, 0.591, 0.9105], ["Al", 0.0038, 0.6791, 0.6693], ["O", 0.1652, 0.8064, 0.6463], ["O", 0.0087, 0.0605, 0.8465], ["O", 0.2109, 0.1909, 0.6935], ["Al", 0.8289, 0.7587, 0.8906], ["O", 0.7737, 0.349, 0.8632], ["Al", 0.3822, 0.8119, 0.7815], ["O", 0.7052, 0.8478, 0.9596], ["O", 0.8596, 0.1747, 0.9161], ["Al", 0.5483, 0.5723, 0.8551], ["O", 0.1502, 0.3397, 0.6454], ["Al", 0.7257, 0.0166, 0.7818], ["Al", 0.108, 0.2514, 0.8408], ["Al", 0.3576, 0.8554, 0.6665], ["O", 0.784, 0.1241, 0.8553], ["O", 0.9753, 0.4925, 0.6453], ["O", 0.733, 0.2055, 0.6961], ["O", 0.9705, 0.4741, 0.9631], ["Al", 0.5925, 0.7305, 0.7938], ["Zn", 0.5839, 0.2358, 0.7223], ["Al", 0.4869, 0.0281, 0.8846], ["O", 0.494, 0.5229, 0.964], ["O", 0.3841, 0.5858, 0.8601], ["O", 0.5456, 0.4167, 0.8705], ["O", 0.6649, 0.3418, 0.6431], ["Al", 0.9706, 0.8504, 0.7284], ["O", 0.1744, 0.352, 0.9651], ["Al", 0.3246, 0.4992, 0.9504], ["Zn", 0.1708, 0.5158, 0.6685], ["Al", 0.7125, 0.9302, 0.8501], ["O", 0.2841, 0.5164, 0.7067], ["O", 0.0136, 0.2653, 0.7034], ["O", 0.5073, 0.3111, 0.6926], ["Al", 0.8052, 0.34, 0.6642], ["O", 0.653, 0.1369, 0.8006], ["Zn", 0.048, 0.1598, 0.6678], ["Al", 0.1846, 0.8235, 0.8167], ["O", 0.4932, 0.0099, 0.9624], ["Al", 0.2406, 0.1344, 0.7641], ["O", 0.8465, 0.673, 0.6435], ["O", 0.3612, 0.1794, 0.9633], ["Al", 0.7889, 0.317, 0.7789], ["N", 0.0758, 0.6128, 0.7014], ["O", 0.1162, 0.4665, 0.7572], ["O", 0.8303, 0.1526, 0.9671], ["Al", 0.8427, 0.2958, 0.9446], ["O", 0.3253, 0.1519, 0.6433], ["O", 0.4442, 0.7404, 0.8123], ["Al", 0.2006, 0.3272, 0.7133], ["O", 0.8543, 0.406, 0.9136], ["O", 0.9039, 0.9469, 0.9052], ["Al", 0.4799, 0.1488, 0.7882], ["Al", 0.4998, 0.1672, 0.9456], ["O", 0.0397, 0.8472, 0.8138], ["O", 0.3542, 0.9536, 0.7988], ["Al", 0.896, 0.5412, 0.7202], ["Al", 0.8673, 0.2425, 0.725], ["O", 0.6374, 0.3484, 0.7854], ["Zn", 0.6547, 0.0275, 0.6712], ["N", 0.4287, 0.1157, 0.7486], ["N", 0.3438, 0.6775, 0.6488], ["O", 0.1927, 0.6812, 0.7983], ["Al", 0.3867, 0.747, 0.8484], ["O", 0.0996, 0.6913, 0.9167], ["O", 0.5825, 0.6003, 0.7634], ["O", 0.8537, 0.6541, 0.9642], ["O", 0.3006, 0.781, 0.7442], ["O", 0.2393, 0.0416, 0.8825], ["Al", 0.682, 0.2025, 0.8388], ["Al", 0.404, 0.2217, 0.8735], ["Al", 0.3442, 0.1546, 0.6808], ["Zn", 0.681, 0.647, 0.9435], ["O", 0.8263, 0.8795, 0.7357], ["O", 0.377, 0.2503, 0.7927], ["N", 0.5325, 0.2032, 0.9055], ["Al", 0.0876, 0.4945, 0.795], ["Al", 0.536, 0.4376, 0.7881], ["O", 0.2112, 0.2749, 0.7492], ["Al", 0.2555, 0.4329, 0.8806], ["O", 0.494, 0.1334, 0.8505], ["N", 0.8647, 0.1816, 0.7634]]}, "definitions": "The barrier for holes is the channel's valence edge less the insulator's, and that for electrons is the insulator's conduction edge less the channel's. By our own rule, the glass's valence edge passes over one filled level for every 20 anions, which in oxides usually puts it 0.2 to 0.7 eV under the highest, and with nitrogen can put it further. Its conduction edge passes over up to as many empty levels that are spread over fewer than ten atoms.", "run_times": ["r²SCAN and HSE06 on the channel's crystal (8 atoms): 8 s on 16 vCPUs (Intel Xeon).", "melt, quench and vibrations of the glass with PET-MAD, 6 runs (124 atoms): 5,205 to 5,623 s each on 4 vCPUs (AMD EPYC).", "r²SCAN relaxation of the glass in the DFT code, 6 runs (124 atoms): 163 to 398 s each on 16 vCPUs (Intel Xeon).", "levels of the glass in the DFT code, once with HSE06 and twice with dielectric-dependent PBE0, 6 runs (124 atoms): 211 to 761 s each on 16 vCPUs (Intel Xeon).", "melt and quench of the insulator on the channel with PET-MAD, 10 runs (296 atoms): 1,237 to 4,308 s each on 16 vCPUs (AMD EPYC).", "r²SCAN relaxation of the stack in the DFT code, 10 runs (392 atoms): 179 to 520 s each on 16 vCPUs (Intel Xeon)."]}